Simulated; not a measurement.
{"formula": "Mg(VO)4(PO4)4", "space_group": "P1", "property": "relaxed structure and formation energy", "method": {"name": "r²SCAN+U (U = 1 eV on V)", "program": "dft", "known_error": "On oxides and halides with a U in our tests, it missed measured formation enthalpies by 0.03 eV per atom and volumes by 1% on average. Its competing phases and elements may have used any of our builds. Put on one zero, their energies agreed within 0.13 meV per atom in nine of ten, but about one magnetic run in fifty ended in another state."}, "notes": ["A learned potential took the relaxation's first steps, and DFT finished it. No distortion of lower symmetry was looked for, except any that an order of spins or orbitals brings, so the crystal may be unstable against one.", "The hull is built from a list of measured and predicted phases of these elements, in the same method. Most of those were relaxed by a learned potential and then loosely by DFT, which in a few left the potential's cell as it was.", "The energies of the metals with a U, and of O₂, F₂ and Cl₂, each have a shift that is fitted to measured formation enthalpies.", "A label such as V1 counts that element's sites, in the structure's order.", "The formation energy is relative to hcp Mg, V's fitted energy, black P (measured enthalpies usually start from red P or else from white P, which lies higher) and O₂'s fitted energy.", "In our tests on six oxides and oxyhalides of Ti or V with one d electron, the gap in r²SCAN with a U was 0.1 to 0.7 eV too narrow in three, but about 0.8 too wide in the three whose measured gaps are only 0.1 to 0.2 eV.", "r²SCAN+U can choose the wrong magnetic order, or give one to a crystal that really has none.", "A U can give moments to a compound with one d electron that really has none, as it does the metal SrVO₃, and VO₂, whose ions really pair."], "caution": "Some of these results are doubtful; see the notes after them.", "structure": {"cell": {"a": 5.126, "b": 7.307, "c": 10.164, "alpha": 68.33, "beta": 78.78, "gamma": 69.69}, "sites": [["Mg", "1a", -0.0776, 0.0464, -0.0059], ["V", "1a", 0.2203, 0.5433, 0.1799], ["V", "1a", 0.2727, 0.3109, 0.9368], ["V", "1a", 0.3454, 0.0789, 0.6661], ["V", "1a", 0.8104, 0.7857, 0.4414], ["P", "1a", 0.5441, 0.858, 0.1683], ["P", "1a", 0.6922, 0.3714, 0.6622], ["P", "1a", 0.8605, 0.2553, 0.2349], ["P", "1a", 0.9611, 0.7848, 0.7329], ["O", "1a", 0.0525, 0.625, 0.3803], ["O", "1a", 0.1486, 0.8796, 0.7726], ["O", "1a", 0.0761, 0.3126, 0.2832], ["O", "1a", 0.2247, 0.1504, 0.868], ["O", "1a", 0.3118, 0.4974, 0.0292], ["O", "1a", 0.3073, 0.8091, 0.1296], ["O", "1a", 0.4473, 1.0139, 0.528], ["O", "1a", 0.4894, 0.3078, 0.608], ["O", "1a", 0.5298, 0.8176, 0.328], ["O", "1a", 0.5188, 0.0883, 0.0844], ["O", "1a", 0.6429, 0.3087, 0.8262], ["O", "1a", 0.5716, 0.3957, 0.2601], ["O", "1a", 0.6562, 0.9043, 0.7699], ["O", "1a", 0.6445, 0.6051, 0.5946], ["O", "1a", 0.841, 0.7527, 0.113], ["O", "1a", 0.8739, 0.0272, 0.3171], ["O", "1a", 0.9977, 0.8111, 0.5742], ["O", "1a", 0.9928, 0.2633, 0.6188], ["O", "1a", 0.9371, 0.2641, 0.0774], ["O", "1a", 1.0258, 0.5586, 0.8194]], "relaxed_in": "r²SCAN+U (U = 1 eV on V)", "before_relaxation": {"source": "a calculated one from the Materials Project", "space_group": "P1", "cell": {"a": 5.177, "b": 7.421, "c": 10.232, "alpha": 70.33, "beta": 78.6, "gamma": 69.84}, "sites": [["Mg", "1a", 0, 0, 0], ["V", "1a", 0.2429, 0.5368, 0.1923], ["V", "1a", 0.2739, 0.3229, 0.9341], ["V", "1a", 0.3093, 0.0796, 0.671], ["V", "1a", 0.7937, 0.7977, 0.4406], ["P", "1a", 0.5744, 0.8654, 0.1504], ["P", "1a", 0.6636, 0.382, 0.644], ["P", "1a", 0.8863, 0.2489, 0.2474], ["P", "1a", 0.9137, 0.7819, 0.7512], ["O", "1a", 0.0552, 0.6474, 0.3682], ["O", "1a", 0.0814, 0.8994, 0.7842], ["O", "1a", 0.1003, 0.3118, 0.2936], ["O", "1a", 0.2008, 0.1718, 0.8564], ["O", "1a", 0.3349, 0.4747, 0.0404], ["O", "1a", 0.341, 0.8043, 0.1186], ["O", "1a", 0.419, 0.9873, 0.5382], ["O", "1a", 0.4891, 0.2849, 0.5983], ["O", "1a", 0.5383, 0.8597, 0.3052], ["O", "1a", 0.5694, 0.0776, 0.049], ["O", "1a", 0.5877, 0.3682, 0.7995], ["O", "1a", 0.6023, 0.4037, 0.2599], ["O", "1a", 0.6036, 0.8937, 0.7817], ["O", "1a", 0.614, 0.6028, 0.5552], ["O", "1a", 0.8735, 0.7403, 0.1131], ["O", "1a", 0.8742, 0.0401, 0.3466], ["O", "1a", 0.9649, 0.7808, 0.5966], ["O", "1a", 0.9723, 0.2715, 0.6142], ["O", "1a", 0.9811, 0.2258, 0.0979], ["O", "1a", 0.9877, 0.5687, 0.8484]]}}, "values": {"formation_energy_eV_per_atom": -2.488, "energy_above_hull_meV_per_atom": 34, "band_gap_eV": 0.66, "gap_is_direct": false, "least_direct_gap_eV": 0.85, "density_g_per_cm3": 3.37, "volume_Å3_per_atom": 11.41, "magnetic_order": "ferromagnetic", "kind_of_order_is_decided_in_this_method": false, "net_moment_μB_per_formula_unit": 2.0, "dimensions_of_bonding": 3, "is_polar": true, "nearest_neighbours_Å": {"P–O": 1.51, "V–O": 1.58, "Mg–O": 1.99}, "neighbours": {"Mg": "7 O (6 at 1.99 to 2.39 and 1 at 2.82 Å) [1 more O at 3.20 Å]", "V1": "6 O (1 at 1.63 and 5 at 1.91 to 2.26 Å) [VO₆ octahedron, uneven bonds, angles 79 to 101°]", "V2": "6 O (1 at 1.67 and 5 at 1.92 to 2.05 Å) [VO₆ octahedron, uneven bonds, angles 81 to 102°]", "V3 and V4": "6 O (1 at 1.58 to 1.59, 4 at 1.85 to 1.93 and 1 at 2.22 to 2.30 Å) [VO₆ octahedron, uneven bonds, angles 78 to 101°]", "P1, P2, P3 and P4": "4 O at 1.51 to 1.55 Å", "O1 and O7": "2 V (1 at 1.58 to 1.59 and 1 at 2.26 to 2.30 Å) (140 to 142° apart)", "O2": "1 P at 1.54 Å, 1 V at 1.93 Å (P–O–V 134°) and 1 Mg at 2.82 Å", "O3, O8, O9, O12, O13, O14, O16, O17, O18 and O20": "1 P at 1.51 to 1.55 Å and 1 V at 1.85 to 1.94 Å (P–O–V 126 to 165°)", "O4": "2 V at 1.67 and 2.22 Å and 1 Mg at 1.99 Å", "O5": "2 V at 1.63 and 2.00 Å (139° apart)", "O6, O11 and O15": "1 P at 1.53 to 1.55 Å, 1 V at 2.00 to 2.07 Å and 1 Mg at 2.18 to 2.39 Å", "O10 and O19": "1 P at 1.55 Å, 1 V at 2.00 to 2.05 Å and 1 Mg at 2.06 to 2.09 Å"}, "shortest_distances_of_other_pairs_Å": {"Mg–P": 2.74, "Mg–V": 2.91, "V–V": 3.4}, "lowest_mixture_of_other_formulas": [{"formula": "Mg(VO)2(PO4)2", "space_group": "P2_1/c", "share_of_atoms": 0.517, "formation_energy_eV_per_atom": -2.638, "structure_is_by_analogy": true}, {"formula": "VO(PO4)", "space_group": "P4/n", "share_of_atoms": 0.483, "formation_energy_eV_per_atom": -2.397, "structure_is_from": "the Materials Project"}], "energy_above_that_mixture_meV_per_atom": 34}, "notes_on_the_results": {"notes": ["The crystal's relaxation moved far from the starting structure.", "Through its 7 O, Mg shares edges with 4 V and 1 P, and corners with 4 P. Through their 6 O, V1 and V3 each share an edge with 1 Mg, and corners with 2 V (V–O–V 137 to 142°) and 4 P. Through its 6 O, V2 shares edges with 2 Mg, and corners with 2 V (V–O–V 137 to 139°) and 4 P. Through its 6 O, V4 shares corners with 2 V (V–O–V 140 to 142°) and 4 P. Through its 4 O, P1 shares an edge with 1 Mg, and corners with 1 Mg and 4 V. Through their 4 O, P2 to P4 each share corners with 1 Mg and 4 V.", "No other structure of this formula was found to lie lower.", "The magnetic order is undecided, since the lowest states are too close to rank with confidence.", "Occupations of the d shells' natural orbitals, out of 1 for each spin, with U = 1 eV on V: V1, majority 0.99, 0.36, 0.27, 0.26, 0.24 and minority 0.31, 0.24, 0.20 × 2, 0.09; V2, majority 0.99, 0.36, 0.28, 0.24, 0.22 and minority 0.32, 0.24, 0.21, 0.17, 0.09; V3, 0.39, 0.33, 0.32, 0.31, 0.22 in both spins; V4, 0.38, 0.33, 0.32, 0.30, 0.23 in both spins.", "The electrons with a U may settle in several states, and this is the lowest that a search found in this cell.", "The band gap is indirect, from the zone-boundary point k = (0.5, 0, 0.5) to the zone-boundary point k = (0, 0.5, 0.5). Both edges of the gap belong to the majority spin. The least direct gap within one spin lies at the zone-boundary point k = (0.5, 0, 0). Here k is in the reciprocal axes of the conventional cell."]}, "run_times": {"relaxation_and_ground_state": ["The learned potential PET-OMat, first guess at the structure, which DFT may not use (29 atoms): 18 s on 4 vCPUs (AMD EPYC).", "r²SCAN+U single point, 28 runs: from 12 s (29 atoms, 24 k-points, spin-polarised, light settings) to 94 s (29 atoms, 192 k-points, spin-polarised) on 16 vCPUs (AMD EPYC), summing to 24 min.", "r²SCAN+U search for the lowest filling of the orbitals, 2 runs (29 atoms, spin-polarised, light settings): 35 s (12 k-points) and 70 s (8 k-points) on 4 vCPUs (AMD EPYC).", "r²SCAN+U relaxation (29 atoms, 64 k-points, spin-polarised, 18 steps): 2.8 min on 16 vCPUs (AMD EPYC).", "r²SCAN+U single point with band energies, 2 runs (29 atoms, 140 k-points, spin-polarised): 79 s (bands at 253 k-points) and 1.7 min (bands at 83 k-points) on 16 vCPUs (AMD EPYC).", "Together these used 8.0 vCPU-hours."]}}